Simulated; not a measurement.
{"formula": "MgVAs2O7", "space_group": "P2_1/c", "property": "orbital make-up of the electronic states", "method": {"name": "r²SCAN+U (U = 1 eV on V), with Löwdin's projections of the states", "program": "our DFT code", "known_error": "In our tests on eleven compounds of Cr to Ni, VASP's U, which acts on other orbitals than our DFT code's, gave the d states 1 to 9 points more of the valence edge, in one made the lowest empty state another band's, and moved the d states' centre up by up to 0.4 eV and the anion's p down by up to 0.6 in the five where those were compared, while another choice of orbitals often changes a share by 10 to 60% of itself."}, "notes": ["Our DFT code projects the states on free atoms' orbitals, made orthogonal by Löwdin's method, and our own script averages over energy, so counts and shares are approximate.", "A shell's centre is the mean energy of the middle 80% of its filled states, over all its element's atoms, and its marks are the means around their 10% and 90% points. Its count includes its share of the bonds, so a formally empty shell has one too.", "What a shell has below the lowest energy that is counted, as in the 2s bands of N, O and F, is left out, so its count can be short.", "Energies are from the valence-band top, and states are counted down to −12 eV, or −17 for As 4s. A shell may have gaps between its marks, so its centre is a mean and needn't be a level. Weight in a distant band can pull a mark far out, and the centre too.", "The U lowers the filled states of the shell that it acts on and raises the empty ones, so these figures depend on its size.", "The shares of the highest filled and the lowest empty state are means over any states that are degenerate with them. Those within 0.3 eV can differ, since a flatter band nearby can outweigh that state.", "The rest of the states lies in shells that aren't named, such as most elements' outer s, or in no orbital, as between the atoms. Most metals' empty p shells aren't projected on, so their neighbours' counts and shares take in part of that weight.", "The remaining notes are on the crystal's structure and ground state.", "r²SCAN+U can choose the wrong magnetic order, or give one to a crystal that really has none.", "A U can give moments to a compound with one d electron that really has none, as it does the metal SrVO₃, and VO₂, whose ions really pair."], "caution": "The crystal's structure or ground state is in some doubt; see the notes after the results.", "values": {"filled_shells": {"V 3d": {"electrons_per_atom": 3.0, "centre_eV": -3.14, "lower_mark_eV": -6.0, "upper_mark_eV": -0.1}, "As 4s": {"electrons_per_atom": 1.0, "centre_eV": -8.09, "lower_mark_eV": -10.9, "upper_mark_eV": -0.9}, "As 4p": {"electrons_per_atom": 1.4, "centre_eV": -5.35, "lower_mark_eV": -7.3, "upper_mark_eV": -1.5}, "O 2p": {"electrons_per_atom": 5.0, "centre_eV": -3.81, "lower_mark_eV": -7.2, "upper_mark_eV": -1.9}}, "shares_within_0.3_eV_of_the_valence_band_top_percent": {"V 3d": 69, "O 2p": 23, "As 4p": 4, "As 4s": 2, "the rest": 3}, "shares_within_0.3_eV_of_the_conduction_band_bottom_percent": {"V 3d": 72, "O 2p": 22, "As 4p": 2, "the rest": 3}, "shares_of_the_highest_filled_state_percent": {"V 3d": 65, "O 2p": 24, "As 4p": 5, "As 4s": 2, "the rest": 3}, "shares_of_the_lowest_empty_state_percent": {"V 3d": 70, "O 2p": 20, "As 4p": 6, "As 4s": 1, "the rest": 4}, "other_spins_edge_below_the_valence_band_top_eV": 0.59, "other_spins_edge_above_the_conduction_band_bottom_eV": 0.65, "top_and_bottom_have_opposite_spins": false}, "structure": {"cell": {"a": 7.809, "b": 8.01, "c": 10.544, "beta": 121.68}, "sites": [["Mg", "4e", 0.2302, 0.0732, 0.119], ["V", "4e", 0.3138, 0.0527, 0.7049], ["As", "4e", 0.0319, 0.7224, 0.7331], ["As", "4e", 0.4486, 0.7157, 0.0261], ["O", "4e", 0.0215, 0.5767, 0.6149], ["O", "4e", 0.1396, 0.6018, 0.219], ["O", "4e", 0.1773, 0.666, 0.9184], ["O", "4e", 0.1901, 0.2458, 0.7792], ["O", "4e", 0.2555, 0.1854, 0.5704], ["O", "4e", 0.4375, 0.5915, 0.6111], ["O", "4e", 0.491, 0.5892, 0.1773]], "relaxed_in": "r²SCAN+U (U = 1 eV on V)", "starting_structure": "a calculated one from the Materials Project"}, "ground_state": {"method": "r²SCAN+U", "program": "our DFT code", "energy_above_hull_meV_per_atom": 70, "magnetic_order": "ferromagnetic", "kind_of_order_is_decided_in_this_method": false}, "notes_on_the_results": {"notes": ["The remaining notes are on the crystal's structure and ground state.", "The magnetic order is undecided, since the lowest states are too close to rank with confidence.", "The gap depends on the order: in r²SCAN+U and on the same k-points, another state, with opposed spins and no net moment, has a gap that is 0.09 eV wider.", "The electrons with a U may settle in several states, and this is the lowest that a search found in this cell."]}, "run_times": {"this_property": ["Our DFT code, r²SCAN+U single point with density of states (44 atoms, 36 k-points, 392-point k-mesh for the density of states, spin-polarised): 7.4 min on 16 vCPUs (Intel Xeon)."]}}